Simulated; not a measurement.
{"formula": "InSn2Sb", "space_group": "I-42d", "property": "surface energy and work function", "of": {"face": "(1 0 1)", "termination": "half a plane of Sn, with In at 0.73 Å beneath it as cut"}, "method": {"name": "r²SCAN+rVV10 on a slab", "program": "dft"}, "notes": ["The cut leaves half of one plane on each side, and a face that ends in a whole plane can have very different values.", "The cut breaks 6.2 In–Sn (2.81 Å) and 2.1 Sn–Sb (2.87 Å) bonds per nm², for the two new faces together.", "The slab is bare and stoichiometric. A learned potential (PET-OMat) chose its cut and starting positions, from which r²SCAN+rVV10 relaxed it.", "The values leave out spin–orbit coupling."], "caution": "Some of these results are doubtful; see the notes after them.", "structure": {"cell": {"a": 6.555, "c": 13.112}, "sites": [["In", "4a", 0, 0, 0], ["Sn", "8d", 0.2428, 0.25, 0.125], ["Sb", "4b", 0, 0, 0.5]], "relaxed_in": "r²SCAN+rVV10", "starting_structure": "a calculated one from the Alexandria database", "slab": {"atoms": 48, "thickness_A": 17.6, "surface_cell": {"a": 6.56, "b": 14.66, "gamma": 90.0}}}, "values": {"surface_energy_J_per_m2": null, "work_function_eV": null}, "ground_state": {"method": "r²SCAN+rVV10", "program": "dft", "energy_above_hull_meV_per_atom": 114, "magnetic_order": "none"}, "notes_on_the_results": {"notes": ["More than 3.5 Å below the face, neighbouring atoms move 0.5 Å against each other as the slab relaxes, so it may no longer be a piece of this crystal. So its figures are unreliable, and none is given as a value.", "The remaining notes are on the crystal's structure and ground state.", "The ground state's bands, in r²SCAN+rVV10, touch or overlap only slightly, and that functional can close a real gap."], "on_the_method": {"known_error": "None applies, since it gives no value."}}, "run_times": {"this_property": ["The learned potential PET-OMat, first guess at the structure, which DFT may not use (8 atoms): 9 s on 4 vCPUs (AMD EPYC).", "The learned potential PET-OMat, screening and relaxations of candidate slabs, 3 runs (at most 112 atoms): from 72 s (1 face) to 6.5 min (13 faces) on 16 vCPUs, summing to 9.1 min.", "r²SCAN+rVV10 relaxation in a fixed cell, 3 runs (cell with vacuum): from 67 s (24 atoms, 20 k-points, 8 steps) to 2.2 min (48 atoms, 18 k-points, 7 steps) on 16 vCPUs, summing to 4.5 min.", "r²SCAN+rVV10 relaxation in a fixed cell (32 atoms, 18 k-points, cell with vacuum, 8 steps): 7 s on one H100 GPU.", "r²SCAN+rVV10 single point (24 atoms, 42 k-points, cell with vacuum): 4 s on one H100 GPU.", "r²SCAN+rVV10 single point, 6 runs: from 17 s (8 atoms, 810 k-points) to 2.3 min (48 atoms, 36 k-points, cell with vacuum) on 16 vCPUs, summing to 8.6 min.", "r²SCAN+rVV10 single point (16 atoms, 81 k-points, cell with vacuum): 8.0 min on 4 vCPUs (Intel Xeon Platinum 8259CL).", "r²SCAN+rVV10 single point with band energies, 2 runs (cell with vacuum): 59 s (16 atoms, 81 k-points, bands at 20 k-points) and 97 s (32 atoms, 45 k-points, bands at 17 k-points) on 16 vCPUs (AMD EPYC).", "Together these used 7.2 vCPU-hours and 11 s of an H100.", "These runs were for 4 cuts of its faces together."]}}